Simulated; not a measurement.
{"formula": "Hf2Si", "space_group": "I4/mcm", "property": "core-level shift in X-ray photoemission", "of": {"line": "Si 2p", "reference": "silicon, in space group 227"}, "method": {"name": "r²SCAN without spin–orbit coupling, with a core electron lifted to the Fermi level on one atom in a supercell of 24 atoms, and the valence electrons relaxed (ΔSCF). Our own script subtracts the reference crystal's result", "program": "VASP 6.6.1, with our DFT code and pydefect 0.10.1 for a charged supercell's images", "known_error": "In our tests on 43 lines of metals it missed the measured shifts by 0.3 eV on average, and Pd's and Pt's in intermetallics were about 0.6 too high."}, "notes": ["The reference is counted from its valence band's top, so the shift is higher than it would be from its Fermi level, by up to its gap. The reference's hole is corrected for its periodic images, and that is subtracted with it.", "A positive shift is a higher binding energy than the reference's. The initial-state part is from the level's depth in the ground state, and the screening part is positive where the hole is screened less well than in the reference. Satellites, vibrations and surfaces are left out.", "The level's depth is from the crystal's own cell, and the screening part from two runs of the supercell with the same settings, with the hole and without. There the hole's atom is a species of its own, and the others may have softer PAW files.", "The reference was calculated at its measured structure."], "values": {"binding_energy_from_the_fermi_level_eV": 98.22, "binding_energy_shift_eV": -0.57, "initial_state_part_eV": -0.38, "screening_part_eV": -0.19, "counted_from": "the Fermi level", "reference_counted_from": "the valence band's top"}, "structure": {"cell": {"a": 6.556, "c": 5.172}, "sites": [["Hf", "8h", 0.1568, 0.6568, 0], ["Si", "4a", 0, 0, 0.25]], "relaxed_in": "r²SCAN", "starting_structure": "a calculated one from the Materials Project"}, "ground_state": {"method": "r²SCAN", "program": "our DFT code", "energy_above_hull_meV_per_atom": 0, "magnetic_order": "none"}, "run_times": {"this_property": ["Our DFT code, r²SCAN DFPT permittivity and Born charges with their ground state (2 atoms, 9×9×9 k-mesh, 9×9×9 k-mesh for the density and further k-points of its own for the field's response): 3 s on 4 vCPUs (AMD EPYC).", "pydefect, image-charge correction: 2 s on 4 vCPUs (AMD EPYC).", "Its runs, timed or not, include those on its reference."]}}